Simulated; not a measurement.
{"formula": "LaRhIrP2", "space_group": "P4/nmm", "property": "Mössbauer parameters", "of": {"nucleus": "193Ir"}, "method": {"name": "r²SCAN", "program": "dft", "known_error": "These runs use's own PAW data, which differ from the ground state's."}, "notes": ["Spin–orbit coupling is left out, which can move the gradients at and beside Ir. In our tests it moved some heavy elements' by next to nothing, and Bi's in Bi₂Se₃ by over half."], "values": {"sites": {"Ir": {"isomer_shift_mm_per_s": 0.59, "quadrupole_splitting_mm_per_s": -0.33, "Vzz_1e21_V_per_m2": -2.13, "asymmetry": 0, "Vzz_axis": "along c (towards a neighbouring P)"}}}, "structure": {"origin_choice": 2, "cell": {"a": 4.226, "c": 9.559}, "sites": [["La", "2c", 0.25, 0.25, 0.2569], ["Rh", "2a", 0.75, 0.25, 0], ["Ir", "2c", 0.25, 0.25, 0.6099], ["P", "2b", 0.75, 0.25, 0.5], ["P", "2c", 0.25, 0.25, 0.8627]], "relaxed_in": "r²SCAN", "starting_structure": "a calculated one from the Open Quantum Materials Database"}, "ground_state": {"method": "r²SCAN", "program": "dft", "energy_above_hull_meV_per_atom": 0, "magnetic_order": "none"}, "notes_on_the_results": {"notes": ["The parameters are for atoms at rest. Velocities are for the γ ray of 73 keV. The splitting has the sign of eQVzz, for the ground level's tabulated quadrupole moment Q of +751 mb (Stone, IAEA, INDC(NDS)-0833, 2021).", "At Ir, a coarser mesh of k-points changes the quadrupole splitting by 0.03 mm/s.", "By Löwdin's projections in the DFT code, Ir's d orbitals hold 8.01 electrons, and dxy + dx²−y² − (dxz + dyz)/2 − dz² is −0.13, with z along the axis of Vzz. These counts move charge from anions to cations, so they compare only between sites with like neighbours, and to about 0.03 electron. A positive imbalance makes Vzz more positive, but uneven p orbitals, which aren't counted, often outweigh it.", "The isomer shift is against Ir metal, from the density at the nucleus by a straight line that is fitted to the measured shifts of 7 sites. So few sites make the known error itself unsure, and five of them are complex ions, which we calculated in salts of our own choice."]}, "run_times": {"this_property": ["r²SCAN single point with electric field gradients (10 atoms, 2,352 k-points): 70 s on 4 vCPUs (Intel Xeon).", "r²SCAN single point with electric field gradients on a coarser k-mesh as a check (10 atoms, 1,152 k-points): 47 s on 4 vCPUs (Intel Xeon).", "r²SCAN single point (10 atoms, 576 k-points): 23 s on 4 vCPUs (AMD EPYC).", "Together these used 9.3 vCPU-minutes."]}}